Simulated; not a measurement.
{"formula": "Ag2RuF8", "space_group": "C2/m", "property": "surface energy and work function", "of": {"face": "(0 0 1)", "termination": "AgF2, with 2 F at 0.15 Å beneath it as cut"}, "method": {"name": "r²SCAN on a slab", "program": "dft", "known_error": "In our r²SCAN tests on four faces of Fe and Ni, work functions were 0.25 to 1.0 eV too low, and Fe's mean surface energy matched measurement; other magnets' are untested."}, "notes": ["The slab was started in the crystal's magnetic order, and no other was tried at the face.", "The surface stress is rough: in our test on one face of a metal, it went from 0.8 to 1.9 N/m with the mesh and the thickness.", "The moments are sizes, for each element's outermost atoms, however deep those lie. Each is within a sphere whose radius is about 0.4 of its atom's shortest bond, so a change in that bond at the face changes the value by that alone.", "The cut breaks 5.3 Ag–F (2.20 Å) bonds per nm², for the two new faces together.", "The slab is bare and stoichiometric. A learned potential (PET-OMat) chose its cut and starting positions, from which r²SCAN relaxed it. A reconstruction may have been missed, and no other thickness was tried.", "The remaining notes are on the crystal's structure and ground state.", "Without a U, r²SCAN can turn an insulating oxide or halide with moments into a metal.", "r²SCAN can give a metal moments that are too large, or that the real one lacks, and can choose the wrong order."], "caution": "Some of these results are doubtful; see the notes after them.", "values": {"surface_energy_J_per_m2": 0.2, "work_function_eV": 7.23, "tensile_surface_stress_averaged_over_directions_N_per_m": 0.5, "outer_atoms_move_out_from_slab_middle_A": {"Ag": -0.06, "F": {"least": -0.22, "greatest": 0.32}}, "moment_within_spheres_of_topmost_atoms_μB": {"Ru": 1.57}, "their_moment_within_spheres_in_the_crystal_μB": {"Ru": 1.59}}, "structure": {"cell": {"a": 9.942, "b": 7.578, "c": 4.384, "beta": 91.17}, "sites": [["Ag", "4i", 0.3758, 0, 0.2441], ["Ru", "2a", 0, 0, 0], ["F", "4i", 0.1488, 0, 0.271], ["F", "4i", 0.395, 0, 0.7448], ["F", "8j", 0.0859, 0.1765, 0.7785]], "relaxed_in": "r²SCAN", "starting_structure": "a calculated one from the Alexandria database", "slab": {"atoms": 66, "thickness_A": 13.1, "surface_cell": {"a": 7.58, "b": 9.94, "gamma": 90.0}}}, "ground_state": {"method": "r²SCAN", "program": "dft", "energy_above_hull_meV_per_atom": 42, "magnetic_order": "antiferromagnetic", "kind_of_order_is_decided_in_this_method": false}, "notes_on_the_results": {"notes": ["The atoms of so soft a crystal can stay where the learned potential left them, with forces under the limit, so the outer atoms' moves are unsure.", "The remaining notes are on the crystal's structure and ground state.", "The magnetic order is undecided, since the lowest states are too close to rank with confidence.", "The ground state leaves out spin–orbit coupling, which is strong on Ru, and can change or remove the moments, and with them the order and any gap."]}, "run_times": {"this_property": ["The learned potential PET-OMat, first guess at the structure, which DFT may not use (22 atoms): 11 s on 4 vCPUs (AMD EPYC).", "The learned potential PET-OMat, screening and relaxations of candidate slabs, 4 runs: from 91 s (at most 96 atoms, 1 face) to 10 min (at most 96 atoms, 10 faces) on 16 vCPUs (AMD EPYC), summing to 21 min.", "r²SCAN relaxation in a fixed cell, 3 runs (spin-polarised, cell with vacuum): from 6.0 min (66 atoms, 20 k-points, 6 steps) to 22 min (44 atoms, 27 k-points, 13 steps) on 16 vCPUs (Intel Xeon), summing to 34 min.", "r²SCAN single point, 6 runs (spin-polarised): from 35 s (22 atoms, 720 k-points) to 11 min (44 atoms, 65 k-points, cell with vacuum) on 16 vCPUs, summing to 23 min.", "Together these used 21 vCPU-hours.", "These runs were for 3 cuts of its faces together."]}}